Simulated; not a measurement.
{"formula": "Na3Bi2ScO6", "space_group": "C2/m", "property": "band gap", "method": {"name": "HSE06, without phonons or spin–orbit coupling, but for the values that name the coupling", "program": "dft", "known_error": "In our tests on 56 compounds of Tl, Pb or Bi, HSE06 without spin–orbit coupling missed the measured gap by 0.5 eV on average, and was usually too wide."}, "notes": ["The change that spin–orbit coupling makes to the gap is from HSE06 made self-consistent with it.", "In our tests on 16 gaps under 4 eV, HSE06 with the coupling was 0.2 eV narrower than measured on average, and it can be 1 eV narrower in an ionic crystal.", "Coordinates of k are in the reciprocal axes of the conventional cell."], "structure": {"cell": {"a": 5.898, "b": 10.259, "c": 5.852, "beta": 109.51}, "sites": [["Na", "2a", 0, 0, 0], ["Na", "4g", 0, 0.341, 0], ["Bi", "4h", 0, 0.167, 0.5], ["Sc", "2d", 0, 0.5, 0.5], ["O", "4i", 0.2663, 0, 0.7151], ["O", "8j", 0.225, 0.3486, 0.7211]], "relaxed_in": "r²SCAN", "starting_structure": "a calculated one from the Alexandria database"}, "values": {"band_gap_eV": 2.72, "gap_type": "direct", "valence_top_at": "zone-boundary point k = (0, 0, 0.5)", "conduction_bottom_at": "zone-boundary point k = (0, 0, 0.5)", "least_direct_gap_eV": 2.72, "band_gap_with_spin_orbit_eV": 2.39, "least_direct_gap_with_spin_orbit_eV": 2.39}, "ground_state": {"method": "r²SCAN", "program": "dft", "energy_above_hull_meV_per_atom": 89, "band_gap_eV": 2.15, "band_gap_with_spin_orbit_eV": 1.84, "magnetic_order": "none"}, "run_times": {"this_property": ["HSE06 single point (12 atoms, 4×4×4 k-mesh): 15 s on 16 vCPUs (Intel Xeon).", "HSE06 single point with band energies (12 atoms, 3×3×3 k-mesh, bands at 1 k-point): 7 s on 16 vCPUs (Intel Xeon).", "HSE06+SOC single point with band energies (12 atoms, 3×3×3 k-mesh, bands at 1 k-point): 48 s on 16 vCPUs (Intel Xeon).", "Together these used 19 vCPU-minutes."]}}